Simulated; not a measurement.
{"material": "Ti(0001) on In₂O₃(01−12) (corundum structure)", "family": "metal films on ceramics with which they would react", "design": {"metal": "Ti(0001)", "substrate": "rh-In2O3(01-12)"}, "interface": "Ti(0001) on In₂O₃(01−12) (corundum structure)", "metal_structure": "hcp", "model": "A clean film on a clean face, at 0 K. It is strained to a common cell with at least six of its atoms to a layer, and never to a smaller one or a multiple of that, even where the two lattices match, so it usually meets the face at many different sites. The work of adhesion is the work to part them, or twice the metal's surface energy if that is less. The contact angle follows from it by the Young–Dupré equation.", "method": "r²SCAN+rVV10 with PAW at 450 eV, in the DFT code. The learned potential PET-MAD searched for the face's reconstruction and the film's placing, and DFT relaxed the lowest that it found, with the ceramic's lower half held and the film's outer layers rigid. There is no dipole correction. Each material's crystal and surface energy, and an insulator's band edges, were calculated once beforehand, and aren't among this design's timed runs.", "check_against_measurements": {"summary": "This method failed its check. On 45 pairs that would react, changes in the work of adhesion were 1.3 J/m² from those of liquid drops, mostly read at second hand, where 0.45 was allowed and predicting none gives 0.94. Under half of the large changes had the right sign. The drops' works were divided by 0.78, for temperature. A real drop lies on the products of its reaction, while this film lies on the unreacted crystal. The angle was not scored, and the height and any barrier are unchecked.", "properties": {}}, "warnings": ["A barrier below about 1 eV may be no barrier at all, since r²SCAN's Fermi level stops near its own conduction edge, which lies up to 0.8 eV below HSE06's."], "caution": "Some of these results are doubtful; see the notes after them.", "work_of_adhesion_J_per_m2": 4.56, "work_to_part_J_per_m2": 4.56, "work_to_part_before_sides_relax_J_per_m2": 9.78, "work_to_part_by_PET_MAD_J_per_m2": 4.24, "given_back_as_sides_relax_J_per_m2": {"film": 0.13, "ceramic": 5.1}, "contact_angle_degrees": 27, "metal_surface_energy_J_per_m2": 2.4, "ceramic_surface_energy_mean_of_both_faces_J_per_m2": 1.52, "first_layer_above_highest_ceramic_atom_angstrom": 0.81, "first_layer_to_nearest_ceramic_atom": {"Ti–O": {"least_angstrom": 1.88, "mean_angstrom": 1.92, "film_atoms": 13, "film_atoms_near_the_least": 13, "near_means_within_angstrom": 0.35}, "Ti–In": {"least_angstrom": 2.83, "mean_angstrom": 3.07, "film_atoms": 13, "film_atoms_near_the_least": 9, "near_means_within_angstrom": 0.35}}, "in_the_top_angstrom_of_a_cell_of_the_bare_face": "2 O and 2 In", "area_angstrom2": 95.3, "film_principal_strains": [0.0359, -0.047], "angle_as_laid_between_film_shortest_in_plane_bond_and_face_shortest_repeat_degrees": 8.5, "k_mesh": [3, 2, 1], "electron_barrier_with_HSE06_edges_eV": -1.12, "ceramic_HSE06_gap_on_its_mesh_eV": 2.8, "barrier_range_over_the_middle_atoms_eV": 1.03, "barrier_definition": "The bulk's HSE06 conduction edge, lined up on the electrostatic potential at the slab's middle atoms, less the slab's r²SCAN+rVV10 Fermi level. The range is the span of those atoms' line-ups. That span is between single sites of a thin, relaxed slab, and isn't the mean's error. In 173 test designs the innermost atoms alone moved the mean by at most about 0.25 eV.", "bulk_HSE06_and_r2SCAN_edges_seconds_on_16_CPUs": 55, "structure_relaxed_by_PET_MAD": {"cell_angstrom": [[5.497, 5.778, 0.0], [-10.995, 5.778, 0.0], [0.0, 0.0, 30.822]], "elements": ["O", "O", "O", "O", "O", "O", "In", "In", "In", "In", "In", "In", "O", "O", "O", "O", "O", "O", "In", "In", "In", "In", "In", "In", "O", "O", "O", "O", "O", "O", "O", "O", "O", "O", "O", "O", "In", "In", "In", "In", "In", "In", "O", "O", "O", "O", "O", "O", "In", "In", "In", "In", "In", "In", "O", "O", "O", "O", "O", "O", "O", "O", "O", "O", "O", "O", "In", "In", "In", "In", "In", "In", "O", "O", "O", "O", "O", "O", "In", "In", "In", "In", "In", "In", "O", "O", "O", "O", "O", "O", "Ti", "Ti", "Ti", "Ti", "Ti", "Ti", "Ti", "Ti", "Ti", "Ti", "Ti", "Ti", "Ti", "Ti", "Ti", "Ti", "Ti", "Ti", "Ti", "Ti", "Ti", "Ti", "Ti", "Ti", "Ti", "Ti", "Ti", "Ti", "Ti", "Ti", "Ti", "Ti", "Ti", "Ti", "Ti", "Ti", "Ti", "Ti", "Ti", "Ti", "Ti", "Ti", "Ti", "Ti", "Ti", "Ti", "Ti", "Ti", "Ti", "Ti", "Ti", "Ti"], "positions_angstrom": [[-3.57, 10.492, 5.5], [1.928, 4.714, 5.5], [-3.57, 4.714, 5.5], [-4.679, 7.603, 5.5], [0.818, 1.825, 5.5], [0.818, 7.603, 5.5], [-2.872, 6.669, 5.866], [-8.369, 6.669, 5.866], [2.625, 6.669, 5.866], [-5.377, 9.558, 5.866], [0.12, 3.78, 5.866], [-5.377, 3.78, 5.866], [-6.613, 5.388, 6.536], [4.381, 5.388, 6.536], [-1.116, 5.388, 6.536], [-1.636, 8.277, 6.536], [-7.133, 8.277, 6.536], [-1.636, 2.499, 6.536], [-2.733, 9.87, 7.462], [2.764, 4.092, 7.462], [-2.733, 4.092, 7.462], [-5.516, 6.981, 7.462], [-0.019, 1.202, 7.462], [-0.019, 6.981, 7.462], [-3.573, 6.176, 7.88], [-9.07, 6.176, 7.88], [1.924, 6.176, 7.88], [-4.676, 9.066, 7.88], [0.821, 3.287, 7.88], [-4.676, 3.287, 7.88], [-0.824, 7.212, 9.427], [-6.321, 7.212, 9.427], [-0.824, 1.434, 9.427], [-7.424, 4.324, 9.427], [3.571, 4.324, 9.427], [-1.926, 4.324, 9.427], [-5.497, 9.282, 9.801], [0.0, 3.504, 9.801], [-5.497, 3.504, 9.801], [-2.75, 6.393, 9.801], [-8.248, 6.393, 9.801], [2.747, 6.393, 9.801], [-3.868, 7.982, 10.639], [1.629, 2.204, 10.639], [-3.868, 2.204, 10.639], [-4.378, 10.871, 10.639], [1.12, 5.093, 10.639], [-4.378, 5.093, 10.639], [-5.493, 6.69, 11.454], [0.004, 0.906, 11.45], [0.021, 6.686, 11.472], [-2.76, 9.572, 11.462], [2.728, 3.805, 11.468], [-2.758, 3.796, 11.463], [-0.84, 8.712, 11.804], [-6.355, 8.721, 11.795], [-0.85, 2.949, 11.813], [-1.894, 5.825, 11.797], [-7.401, 5.824, 11.796], [3.584, 5.836, 11.823], [-3.624, 9.858, 13.518], [1.946, 4.1, 13.568], [-3.554, 4.094, 13.593], [-4.673, 6.978, 13.525], [0.815, 1.2, 13.483], [0.851, 7.002, 13.583], [-2.743, 6.15, 13.658], [-8.275, 6.15, 13.658], [2.796, 6.167, 13.728], [-5.551, 9.065, 13.674], [0.024, 3.25, 13.681], [-5.494, 3.263, 13.674], [-6.722, 4.772, 14.496], [4.344, 4.844, 14.64], [-1.083, 4.872, 14.545], [-1.655, 7.738, 14.532], [-7.075, 7.69, 14.523], [-1.541, 1.937, 14.634], [-2.664, 9.315, 15.618], [2.908, 3.428, 15.667], [-2.433, 3.592, 15.697], [-5.642, 6.319, 15.52], [-0.067, 0.626, 15.728], [-0.23, 6.509, 15.668], [-8.097, 6.439, 17.371], [2.33, 7.098, 17.332], [-3.414, 6.38, 17.261], [-5.415, 8.654, 17.223], [0.924, 4.483, 17.368], [-4.942, 3.67, 17.251], [0.608, 11.145, 18.165], [-0.736, 8.521, 18.306], [3.424, 11.541, 18.418], [-1.207, 13.313, 18.137], [-2.56, 10.602, 18.352], [1.671, 13.791, 18.194], [-4.256, 12.784, 18.19], [-5.567, 10.196, 18.314], [-5.894, 15.097, 18.35], [-7.188, 12.409, 18.427], [-3.054, 15.458, 18.451], [-8.891, 14.573, 18.297], [-10.082, 11.962, 18.305], [0.417, 12.845, 20.531], [-0.839, 10.218, 20.547], [3.344, 13.318, 20.562], [-1.269, 15.023, 20.591], [-2.56, 12.407, 20.716], [-3.847, 9.706, 20.575], [-4.325, 14.523, 20.62], [-5.488, 11.929, 20.63], [-5.921, 16.807, 20.648], [-7.251, 14.154, 20.62], [-8.493, 11.475, 20.635], [2.081, 10.603, 20.573], [-10.201, 13.706, 20.597], [0.386, 11.064, 23.009], [-0.882, 8.397, 23.009], [3.346, 11.509, 23.009], [-1.305, 13.287, 23.009], [-2.574, 10.62, 23.009], [1.655, 13.731, 23.009], [-4.265, 12.842, 23.009], [-5.534, 10.175, 23.009], [-5.957, 15.064, 23.009], [-7.225, 12.398, 23.009], [-2.997, 15.509, 23.009], [-8.917, 14.62, 23.009], [-10.185, 11.953, 23.009], [0.245, 12.694, 25.322], [-1.023, 10.027, 25.322], [3.206, 13.138, 25.322], [-1.446, 14.916, 25.322], [-2.715, 12.25, 25.322], [-3.983, 9.583, 25.322], [-4.406, 14.472, 25.322], [-5.675, 11.805, 25.322], [-6.098, 16.694, 25.322], [-7.366, 14.027, 25.322], [-8.635, 11.36, 25.322], [1.937, 10.472, 25.322], [-10.326, 13.583, 25.322]]}, "structure_relaxed_by_DFT": {"cell_angstrom": [[5.497, 5.778, 0.0], [-10.995, 5.778, 0.0], [0.0, 0.0, 30.822]], "elements": ["O", "O", "O", "O", "O", "O", "In", "In", "In", "In", "In", "In", "O", "O", "O", "O", "O", "O", "In", "In", "In", "In", "In", "In", "O", "O", "O", "O", "O", "O", "O", "O", "O", "O", "O", "O", "In", "In", "In", "In", "In", "In", "O", "O", "O", "O", "O", "O", "In", "In", "In", "In", "In", "In", "O", "O", "O", "O", "O", "O", "O", "O", "O", "O", "O", "O", "In", "In", "In", "In", "In", "In", "O", "O", "O", "O", "O", "O", "In", "In", "In", "In", "In", "In", "O", "O", "O", "O", "O", "O", "Ti", "Ti", "Ti", "Ti", "Ti", "Ti", "Ti", "Ti", "Ti", "Ti", "Ti", "Ti", "Ti", "Ti", "Ti", "Ti", "Ti", "Ti", "Ti", "Ti", "Ti", "Ti", "Ti", "Ti", "Ti", "Ti", "Ti", "Ti", "Ti", "Ti", "Ti", "Ti", "Ti", "Ti", "Ti", "Ti", "Ti", "Ti", "Ti", "Ti", "Ti", "Ti", "Ti", "Ti", "Ti", "Ti", "Ti", "Ti", "Ti", "Ti", "Ti", "Ti"], "positions_angstrom": [[-3.57, 10.492, 5.5], [1.928, 4.714, 5.5], [-3.57, 4.714, 5.5], [-4.679, 7.603, 5.5], [0.818, 1.825, 5.5], [0.818, 7.603, 5.5], [-2.872, 6.669, 5.866], [-8.369, 6.669, 5.866], [2.625, 6.669, 5.866], [-5.377, 9.558, 5.866], [0.12, 3.78, 5.866], [-5.377, 3.78, 5.866], [-6.613, 5.388, 6.536], [4.381, 5.388, 6.536], [-1.116, 5.388, 6.536], [-1.636, 8.277, 6.536], [-7.133, 8.277, 6.536], [-1.636, 2.499, 6.536], [-2.733, 9.87, 7.462], [2.764, 4.092, 7.462], [-2.733, 4.092, 7.462], [-5.516, 6.981, 7.462], [-0.019, 1.202, 7.462], [-0.019, 6.981, 7.462], [-3.573, 6.176, 7.88], [-9.07, 6.176, 7.88], [1.924, 6.176, 7.88], [-4.676, 9.066, 7.88], [0.821, 3.287, 7.88], [-4.676, 3.287, 7.88], [-0.824, 7.212, 9.427], [-6.321, 7.212, 9.427], [-0.824, 1.434, 9.427], [-7.424, 4.324, 9.427], [3.571, 4.324, 9.427], [-1.926, 4.324, 9.427], [-5.497, 9.282, 9.801], [0.0, 3.504, 9.801], [-5.497, 3.504, 9.801], [-2.75, 6.393, 9.801], [-8.248, 6.393, 9.801], [2.747, 6.393, 9.801], [-3.868, 7.982, 10.639], [1.629, 2.204, 10.639], [-3.868, 2.204, 10.639], [-4.378, 10.871, 10.639], [1.12, 5.093, 10.639], [-4.378, 5.093, 10.639], [-5.491, 6.69, 11.469], [0.002, 0.904, 11.462], [0.023, 6.688, 11.488], [-2.766, 9.572, 11.482], [2.724, 3.805, 11.485], [-2.764, 3.797, 11.483], [-0.836, 8.732, 11.799], [-6.349, 8.738, 11.794], [-0.844, 2.961, 11.801], [-1.904, 5.845, 11.788], [-7.412, 5.842, 11.795], [3.574, 5.848, 11.82], [-3.623, 9.857, 13.535], [1.939, 4.084, 13.584], [-3.547, 4.095, 13.6], [-4.674, 6.972, 13.523], [0.798, 1.187, 13.489], [0.836, 6.998, 13.581], [-2.737, 6.147, 13.661], [-8.285, 6.14, 13.661], [2.778, 6.158, 13.726], [-5.55, 9.054, 13.684], [0.014, 3.237, 13.677], [-5.494, 3.258, 13.678], [-6.723, 4.772, 14.514], [4.319, 4.825, 14.644], [-1.064, 4.878, 14.539], [-1.665, 7.739, 14.555], [-7.083, 7.68, 14.539], [-1.563, 1.945, 14.628], [-2.644, 9.316, 15.638], [2.878, 3.423, 15.655], [-2.427, 3.606, 15.688], [-5.634, 6.322, 15.504], [-0.115, 0.625, 15.704], [-0.222, 6.507, 15.656], [-8.084, 6.429, 17.47], [2.36, 7.18, 17.296], [-3.407, 6.413, 17.214], [-5.358, 8.663, 17.177], [0.986, 4.544, 17.314], [-4.938, 3.7, 17.233], [0.623, 11.179, 18.129], [-0.697, 8.526, 18.314], [3.442, 11.545, 18.377], [-1.168, 13.355, 18.115], [-2.518, 10.592, 18.424], [1.695, 13.817, 18.186], [-4.25, 12.915, 18.118], [-5.575, 10.242, 18.22], [-5.835, 15.16, 18.305], [-7.164, 12.426, 18.395], [-2.986, 15.538, 18.463], [-8.867, 14.63, 18.298], [-10.037, 12.019, 18.254], [0.434, 12.869, 20.527], [-0.752, 10.255, 20.528], [3.374, 13.368, 20.509], [-1.197, 15.093, 20.545], [-2.534, 12.493, 20.682], [-3.868, 9.713, 20.569], [-4.298, 14.558, 20.607], [-5.371, 11.991, 20.524], [-5.853, 16.868, 20.588], [-7.187, 14.223, 20.559], [-8.477, 11.532, 20.614], [2.087, 10.646, 20.569], [-10.14, 13.737, 20.607], [0.392, 11.055, 22.952], [-0.877, 8.388, 22.952], [3.352, 11.5, 22.952], [-1.3, 13.278, 22.952], [-2.568, 10.611, 22.952], [1.661, 13.722, 22.952], [-4.26, 12.833, 22.952], [-5.528, 10.166, 22.952], [-5.951, 15.056, 22.952], [-7.22, 12.389, 22.952], [-2.991, 15.5, 22.952], [-8.911, 14.611, 22.952], [-10.18, 11.944, 22.952], [0.251, 12.685, 25.265], [-1.018, 10.018, 25.265], [3.211, 13.13, 25.265], [-1.44, 14.908, 25.265], [-2.709, 12.241, 25.265], [-3.978, 9.574, 25.265], [-4.4, 14.463, 25.265], [-5.669, 11.796, 25.265], [-6.092, 16.686, 25.265], [-7.36, 14.019, 25.265], [-8.629, 11.352, 25.265], [1.943, 10.463, 25.265], [-10.321, 13.574, 25.265]]}, "notes_on_the_results": {"known_limit": "The size of a negative barrier is unsure. Such a value says only that this method finds no barrier, with r²SCAN+rVV10's Fermi level above even HSE06's bulk conduction edge. Electrons can then enter the ceramic and bend its bands over 1 to 3 nm, so the value depends on the depth at which it's read, which here is the middle of a thin slab. On TiO₂ and titanates, and less so on NaTaO₃ and WO₃, a negative value may come more from the line-up than from bending, as it depends on which atoms place the edge. Which atoms place the edge correctly wasn't established.", "warnings": ["This interface has reacted: the film has pulled 6 O out of place, breaking each one's shortest bond to the ceramic. So these works are not those of an intact interface.", "The ceramic's top, from which the height is taken, is at its highest O, and 1.70 Å above the bare face's. Of the atoms in its outer 1 Å, 6 of 6 O have risen by 1.41 to 1.70 Å and 5 of 6 In have risen by 0.23 to 0.30 Å. The rest have kept their heights within 0.1 Å.", "Relaxed from where they part, the two sides would give 5.08 J/m². The work to part is less, since a side lies lower when it's relaxed as it was first made.", "The ceramic itself would cleave for less than the work of adhesion, at 3.04 J/m².", "In every placing that PET-MAD tried, some atom left its layer, so this interface is not abrupt.", "By PET-MAD's energies of known phases, these two would react, by 0.95 eV an atom. This is their contact before any new phase has grown."]}, "run_times": ["search of a film's placings with PET-MAD (142 atoms): 198 s on 16 vCPUs (AMD EPYC).", "r²SCAN+rVV10 relaxation of a slab, 7 runs (52 to 142 atoms): 32 to 1,082 s each on 16 vCPUs (AMD EPYC, Intel Xeon).", "r²SCAN+rVV10 levels of a slab (142 atoms): 117 s on 16 vCPUs (Intel Xeon)."]}